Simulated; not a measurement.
{"formula": "ThCu2", "space_group": "P6/mmm", "property": "electron–phonon coupling and superconductivity", "method": {"name": "Harmonic phonons and their coupling to the electrons by linear response in r²SCAN, without spin–orbit coupling, and then the isotropic Eliashberg equations, with an assumed μ* of 0.13, the conventional value (arXiv:cond-mat/9604124), which we take at the phonons' root mean square energy", "program": "our DFT code", "known_error": "In our tests on 39 superconductors it gave 0.3 to 5.5 times the measured transition temperature, and typically 1.3 times, on 20 its λ was typically 1.5 times the value inferred from experiment, and a few metals that hardly superconduct, or don't, got transitions of up to 12 K."}, "notes": ["The mesh of phonons stands for a supercell 13 Å wide. The electrons' smearing of 0.4 eV, with which the phonons were calculated, can hide a weak charge-density wave. For the sums over the Fermi surface, the phonons and their coupling were interpolated onto a much denser mesh.", "Spin–orbit coupling is left out, which may matter with Th.", "Our own script gets the gap at 0 K, which is Δ and not 2Δ, from the isotropic transition by Mitrović's fit, the coherence length from that gap, and the penetration depth from λ and the plasma energy, as means over directions for a crystal without defects."], "caution": "Some of these results are doubtful; see the notes after them.", "values": {"electron_phonon_coupling_lambda": 0.48, "lambda_by_the_element_that_moves": {"Th": 0.29, "Cu": 0.2}, "three_lowest_branches_share_of_lambda_percent": 68, "most_strongly_coupled_share_of_the_zone_that_gives_half_of_lambda_percent": 33, "superconducting_temperature_K": 0.58, "superconducting_temperature_at_other_mu_star_K": {"0.10": 1.0, "0.16": 0.28}, "superconducting_temperature_anisotropic_K": 0.62, "superconducting_temperature_by_mcmillans_formula_K": 0.67, "superconducting_temperature_by_allen_and_dynes_formula_K": 0.68, "superconducting_gap_meV": 0.088, "london_penetration_depth_nm": 50, "coherence_length_nm": 840, "sommerfeld_coefficient_with_phonon_enhancement_mJ_per_K2_per_mol_of_formula_units": 6.4, "states_of_both_spins_at_fermi_level_per_eV_per_atom": 0.61, "plasma_energy_eV": 4.8, "root_mean_square_fermi_speed_1e6_m_per_s": 0.52, "coupling_weighted_logarithmic_mean_phonon_energy_meV": 9.3, "coupling_weighted_root_mean_square_phonon_energy_meV": 11, "lambda_times_mean_square_phonon_energy_meV2": 63, "phonon_energy_below_which_half_of_lambda_lies_meV": 10, "highest_phonon_energy_meV": 26}, "structure": {"cell": {"a": 4.357, "c": 3.502}, "sites": [["Th", "1a", 0, 0, 0], ["Cu", "2d", "1/3", "2/3", 0.5]], "relaxed_in": "r²SCAN", "starting_structure": "a measured one from the Crystallography Open Database"}, "ground_state": {"method": "r²SCAN", "program": "our DFT code", "energy_above_hull_meV_per_atom": 0, "magnetic_order": "none"}, "repeats": [{"of": "Eliashberg theory", "report": ["Superconductivity: VASP repeated it on the same r²SCAN crystal, by moving atoms in a supercell of 108 atoms, 13.0 Å wide, and worked out the matrix elements between 600 points of the Fermi surface. Our own sum over them gives λ = 0.49, with 0.66 states per eV per atom at VASP's Fermi level. The phonons that couple have a logarithmic mean of 9.8 meV and a root mean square of 11.8 meV, so λ⟨ω²⟩ = 69 meV². From that spectrum, EPW's isotropic Eliashberg equations with μ* = 0.13, which its input has rescaled to its cutoff, give a transition at 0.70 K. On VASP's own bands, γ is then 7.02 mJ/(mol K²), the penetration depth 51 nm and the coherence length 653 nm. The anisotropic equations weren't repeated. A soft phonon that lies between the supercell's own wavevectors can be missed, which puts λ too low.", "VASP took the crystal as our DFT code had relaxed it, so that structure is unchecked. VASP's values come from a supercell of 108 atoms, 13.0 Å wide, with phonons that are interpolated plainly. The repeat's λ is our own sum over VASP's matrix elements."], "run_times": {"this_calculation": ["EPW, isotropic Eliashberg transition temperature from a given α²F: 5 s on 4 vCPUs (AMD EPYC)."]}}], "notes_on_the_results": {"notes": ["The anisotropic transition temperature is from equations that let the gap vary over the Fermi surface, and follow the density of states away from the Fermi level. At a quarter of that temperature, the middle 90% of the states at the Fermi level have gaps of 0.076 to 0.113 meV, a spread of 39% of their mean. With a transition under 1 K, that spread is unsure, and isn't among the values.", "With an eighth of the points on the mesh for the Fermi surface, λ comes out within 1%, and the transition within 0.1 K. The full mesh's density of states is within 3% of the converged one. The phonons' own mesh wasn't refined. At q = (0.5, 0, 0) and q = (0.5, 0, 0.5) in the reciprocal axes of the cell that is given, where a distortion would double the primitive cell, the phonons are merely interpolated, so an instability there could be missed.", "The remaining notes are on the crystal's structure and ground state.", "Learned potentials relaxed some other structures of this formula and put them higher, and DFT didn't calculate them, so one may still be lower."]}, "run_times": {"this_property": ["Our DFT code, r²SCAN single point (3 atoms, 189 k-points): 4 s on 4 vCPUs (AMD EPYC).", "Our DFT code, r²SCAN relaxation (3 atoms, 891 k-points, 4 steps): 12 s on 4 vCPUs (AMD EPYC).", "Our DFT code, r²SCAN relaxation (3 atoms, 4,275 k-points, 5 steps): 9 s on 16 vCPUs (AMD EPYC).", "Our DFT code, r²SCAN DFPT electron–phonon coupling with its ground state, Boltzmann resistivity and Eliashberg equations (3 atoms, 972 k-points, 36-point q-mesh, 18,432-point fine k- and q-mesh): 7.6 min on 16 vCPUs (AMD EPYC).", "Together these used 2.1 vCPU-hours."]}}